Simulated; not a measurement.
{"material": "InP/Hg₀.₂₅Mg₀.₇₅S₀.₀₆₂₅Se₀.₉₃₇₅ on InP(110)", "family": "junctions between semiconductors of different families", "design": {"substrate": "InP", "face": "110", "first": "InP", "second": "Hg0.25Mg0.75S0.0625Se0.9375"}, "junction": "InP/Hg₀.₂₅Mg₀.₇₅S₀.₀₆₂₅Se₀.₉₃₇₅ on InP(110)", "substrate": "InP", "face": "110", "method": "VASP. Each layer is strained to the substrate's lattice and relaxed in r²SCAN+rVV10. Its band edges are HSE06's, plus the shift that spin–orbit coupling gives the valence edge in r²SCAN. A superlattice of the two, relaxed in r²SCAN, lines them up. An alloy's conduction edge is the centre of its lowest unfolded valley. Its valence edge comes from the centre of its cell's three top levels, split again by the standard three-band formula, with its parents' calculated splitting under this strain and the cell's own strength of spin–orbit coupling.", "check_against_measurements": {"summary": "Against 14 measured junctions between families, the barrier for holes missed by 0.38 eV on average and by up to 0.75. Ten have germanium or its tin alloy as one side, six of them from one laboratory, and all ten steps came out too large in size. Only two join a III–V to a II–VI, and both came out about 0.2 eV too small. The other two, with silicon and copper chloride, came out 0.6 eV too small, and silicon-rich layers were left out of these rules after that was seen. Ten were measured on (001), where the offset depends on the interface's make-up, and all were calculated on (110). Barriers for electrons missed by 0.34 on average, their changes were no better than predicting none, and the gaps weren't scored.", "properties": {"barrier for holes": {"bar": "missed, with values 0.38 eV off on average against a bar of 0.34, though its error in a change is 0.17 where predicting no change has 0.49", "least_change_taken_as_resolved": "0.65 eV"}}, "failed": {"barrier for electrons": "an error in a change of 0.34 eV, against a bar of 0.17 and 0.33 for predicting no change"}}, "limits": "The atoms are at rest and the interfaces abrupt. Each layer is taken as coherent and uniform, whether or not it could be grown so. This method's gaps are mostly too small, by up to about 0.3 eV in cubic III–V compounds, 0.5 in cubic II–VI ones and 0.9 in ZnO, so it can close a narrow gap that is really open. Real interfaces between families mix and dope each other, which is left out. Against the centre of the top levels in cells of 256 atoms, in r²SCAN without spin–orbit coupling, an alloy's valence edge was mostly within 0.04 eV, but up to 0.12 too low in alloys of very unlike anions, whose highest, partly localised level lay up to 0.18 above it. The small cell also mixes the valleys, so the conduction edge can lie 0.3 eV above the cell's lowest level, and is then uncertain by about 0.1.", "definition": "A barrier is the step in energy that a carrier meets in passing from the first layer into the second, as the mean of the superlattice's two interfaces. For electrons it is the second layer's conduction edge less the first's, and for holes the first layer's valence edge less the second's.", "barriers_eV": {"HSE06": {"electrons": 0.1, "holes": 0.77}, "HSE06 with spin–orbit coupling": {"electrons": 0.1, "holes": 0.722}}, "alignment_as_calculated": "of type I, with both carriers in the first layer, though its smaller barrier is near enough to zero for the method's error to change the type", "first_layer": {"material": "InP", "cell": "four atoms", "unstrained_a_by_Vegards_law_A": 5.885, "mean_strain_in_plane_percent": 0.0, "strain_along_growth_axis_percent": -0.0, "mean_tensile_stress_in_plane_GPa": -0.0, "mean_bond_lengths_A": {"In–P": 2.548}, "band_gap_eV": {"HSE06": 1.411, "HSE06 with spin–orbit coupling": 1.384}, "HSE06_valleys_above_conduction_edge_eV": {"Γ": [0.0], "L": [0.81, 0.81, 0.81, 0.81], "X": [0.97, 0.97, 0.97], "Δ": [1.04, 1.04, 1.04]}, "r2SCAN_splitting_of_top_two_valence_bands_eV": 0.0, "structure_before_relaxing": {"cell_A": [[4.161, 0.0, 0.0], [0.0, 5.885, 0.0], [0.0, 0.0, 4.161]], "symbols": ["In", "P", "In", "P"], "positions_A": [[0.0, 0.0, 1.04], [0.0, 1.471, 3.121], [2.081, 2.942, 3.121], [2.081, 4.414, 1.04]]}, "structure_after_relaxing": {"cell_A": [[4.161, 0.0, 0.0], [0.0, 5.885, 0.0], [0.0, 0.0, 4.161]], "symbols": ["In", "P", "In", "P"], "positions_A": [[0.0, 0.0, 1.04], [0.0, 1.471, 3.121], [2.081, 2.942, 3.121], [2.081, 4.414, 1.04]]}}, "second_layer": {"material": "Hg0.25Mg0.75S0.0625Se0.9375", "cell": "one special quasirandom structure of 32 atoms", "unstrained_a_by_Vegards_law_A": 5.974, "mean_strain_in_plane_percent": -1.49, "strain_along_growth_axis_percent": 1.32, "mean_tensile_stress_in_plane_GPa": -1.1, "mean_bond_lengths_A": {"Hg–S": 2.583, "Hg–Se": 2.657, "Mg–S": 2.455, "Mg–Se": 2.555}, "band_gap_eV": {"HSE06": 2.281, "HSE06 with spin–orbit coupling": 2.207}, "HSE06_valleys_above_conduction_edge_eV": {"Γ": [0.0], "X": [1.62, 1.59, 1.53], "L": [1.94, 1.95, 1.74, 1.59], "Δ": [1.76, 1.75, 1.68]}, "splitting_of_top_two_valence_bands_from_its_parents_under_this_strain_eV": 0.078, "small_cells_own_highest_level_above_the_valence_edge_eV": 0.094, "structure_before_relaxing": {"cell_A": [[8.323, 0.0, 0.0], [0.0, 11.77, 0.0], [0.0, 0.0, 8.525]], "symbols": ["Hg", "Se", "Mg", "Se", "Mg", "S", "Mg", "Se", "Hg", "Se", "Hg", "Se", "Mg", "Se", "Mg", "Se", "Hg", "Se", "Mg", "Se", "Mg", "Se", "Mg", "Se", "Mg", "Se", "Mg", "Se", "Mg", "Se", "Mg", "Se"], "positions_A": [[0.0, 0.0, 1.066], [0.0, 1.471, 3.197], [2.081, 2.942, 3.197], [2.081, 4.414, 1.066], [0.0, 0.0, 5.328], [0.0, 1.471, 7.459], [2.081, 2.942, 7.459], [2.081, 4.414, 5.328], [0.0, 5.885, 1.066], [0.0, 7.356, 3.197], [2.081, 8.828, 3.197], [2.081, 10.299, 1.066], [0.0, 5.885, 5.328], [0.0, 7.356, 7.459], [2.081, 8.828, 7.459], [2.081, 10.299, 5.328], [4.161, 0.0, 1.066], [4.161, 1.471, 3.197], [6.242, 2.942, 3.197], [6.242, 4.414, 1.066], [4.161, 0.0, 5.328], [4.161, 1.471, 7.459], [6.242, 2.942, 7.459], [6.242, 4.414, 5.328], [4.161, 5.885, 1.066], [4.161, 7.356, 3.197], [6.242, 8.828, 3.197], [6.242, 10.299, 1.066], [4.161, 5.885, 5.328], [4.161, 7.356, 7.459], [6.242, 8.828, 7.459], [6.242, 10.299, 5.328]]}, "structure_after_relaxing": {"cell_A": [[8.323, 0.0, 0.0], [0.0, 11.77, 0.0], [0.0, 0.0, 8.56]], "symbols": ["Hg", "Se", "Mg", "Se", "Mg", "S", "Mg", "Se", "Hg", "Se", "Hg", "Se", "Mg", "Se", "Mg", "Se", "Hg", "Se", "Mg", "Se", "Mg", "Se", "Mg", "Se", "Mg", "Se", "Mg", "Se", "Mg", "Se", "Mg", "Se"], "positions_A": [[-0.012, 0.112, 0.999], [0.007, 1.504, 3.273], [2.08, 2.984, 3.2], [2.143, 4.338, 1.041], [-0.004, 0.082, 5.421], [-0.004, 1.541, 7.408], [2.018, 2.927, 7.472], [2.077, 4.383, 5.352], [-0.032, 5.875, 1.058], [-0.072, 7.319, 3.285], [2.106, 8.829, 3.28], [2.069, 10.237, 1.028], [-0.0, 5.851, 5.363], [-0.007, 7.368, 7.412], [2.085, 8.811, 7.477], [2.069, 10.365, 5.457], [4.183, 0.066, 1.053], [4.152, 1.499, 3.287], [6.241, 2.953, 3.235], [6.152, 4.299, 1.061], [4.167, 0.018, 5.364], [4.163, 1.536, 7.409], [6.302, 2.926, 7.475], [6.247, 4.376, 5.366], [4.162, 5.908, 1.028], [4.255, 7.261, 3.215], [6.241, 8.88, 3.251], [6.262, 10.185, 1.055], [4.162, 5.855, 5.363], [4.165, 7.33, 7.462], [6.235, 8.833, 7.448], [6.257, 10.327, 5.365]]}}, "superlattice_before_relaxing": {"cell_A": [[8.323, 0.0, 0.0], [0.0, 11.77, 0.0], [0.0, 0.0, 33.766]], "symbols": ["In", "P", "In", "P", "In", "P", "In", "P", "In", "P", "In", "P", "In", "P", "In", "P", "In", "P", "In", "P", "In", "P", "In", "P", "In", "P", "In", "P", "In", "P", "In", "P", "In", "P", "In", "P", "In", "P", "In", "P", "In", "P", "In", "P", "In", "P", "In", "P", "In", "P", "In", "P", "In", "P", "In", "P", "In", "P", "In", "P", "In", "P", "In", "P", "Hg", "Se", "Mg", "Se", "Mg", "S", "Mg", "Se", "Hg", "Se", "Hg", "Se", "Mg", "Se", "Mg", "Se", "Hg", "Se", "Mg", "Se", "Mg", "Se", "Mg", "Se", "Mg", "Se", "Mg", "Se", "Mg", "Se", "Mg", "Se", "Hg", "Se", "Mg", "Se", "Mg", "S", "Mg", "Se", "Hg", "Se", "Hg", "Se", "Mg", "Se", "Mg", "Se", "Hg", "Se", "Mg", "Se", "Mg", "Se", "Mg", "Se", "Mg", "Se", "Mg", "Se", "Mg", "Se", "Mg", "Se"], "positions_A": [[0.0, 0.0, 1.04], [0.0, 1.471, 3.121], [2.081, 2.942, 3.121], [2.081, 4.414, 1.04], [0.0, 0.0, 5.202], [0.0, 1.471, 7.282], [2.081, 2.942, 7.282], [2.081, 4.414, 5.202], [0.0, 0.0, 9.363], [0.0, 1.471, 11.444], [2.081, 2.942, 11.444], [2.081, 4.414, 9.363], [0.0, 0.0, 13.524], [0.0, 1.471, 15.605], [2.081, 2.942, 15.605], [2.081, 4.414, 13.524], [0.0, 5.885, 1.04], [0.0, 7.356, 3.121], [2.081, 8.828, 3.121], [2.081, 10.299, 1.04], [0.0, 5.885, 5.202], [0.0, 7.356, 7.282], [2.081, 8.828, 7.282], [2.081, 10.299, 5.202], [0.0, 5.885, 9.363], [0.0, 7.356, 11.444], [2.081, 8.828, 11.444], [2.081, 10.299, 9.363], [0.0, 5.885, 13.524], [0.0, 7.356, 15.605], [2.081, 8.828, 15.605], [2.081, 10.299, 13.524], [4.161, 0.0, 1.04], [4.161, 1.471, 3.121], [6.242, 2.942, 3.121], [6.242, 4.414, 1.04], [4.161, 0.0, 5.202], [4.161, 1.471, 7.282], [6.242, 2.942, 7.282], [6.242, 4.414, 5.202], [4.161, 0.0, 9.363], [4.161, 1.471, 11.444], [6.242, 2.942, 11.444], [6.242, 4.414, 9.363], [4.161, 0.0, 13.524], [4.161, 1.471, 15.605], [6.242, 2.942, 15.605], [6.242, 4.414, 13.524], [4.161, 5.885, 1.04], [4.161, 7.356, 3.121], [6.242, 8.828, 3.121], [6.242, 10.299, 1.04], [4.161, 5.885, 5.202], [4.161, 7.356, 7.282], [6.242, 8.828, 7.282], [6.242, 10.299, 5.202], [4.161, 5.885, 9.363], [4.161, 7.356, 11.444], [6.242, 8.828, 11.444], [6.242, 10.299, 9.363], [4.161, 5.885, 13.524], [4.161, 7.356, 15.605], [6.242, 8.828, 15.605], [6.242, 10.299, 13.524], [8.311, 0.112, 17.644], [0.007, 1.504, 19.919], [2.08, 2.984, 19.845], [2.143, 4.338, 17.686], [8.319, 0.082, 22.066], [8.319, 1.541, 24.053], [2.018, 2.927, 24.117], [2.077, 4.383, 21.997], [8.291, 5.875, 17.703], [8.25, 7.319, 19.93], [2.106, 8.829, 19.925], [2.069, 10.237, 17.673], [8.322, 5.851, 22.009], [8.316, 7.368, 24.057], [2.085, 8.811, 24.123], [2.069, 10.365, 22.102], [4.183, 0.066, 17.698], [4.152, 1.499, 19.932], [6.241, 2.953, 19.88], [6.152, 4.299, 17.706], [4.167, 0.018, 22.009], [4.163, 1.536, 24.054], [6.302, 2.926, 24.12], [6.247, 4.376, 22.012], [4.162, 5.908, 17.674], [4.255, 7.261, 19.86], [6.241, 8.88, 19.897], [6.262, 10.185, 17.701], [4.162, 5.855, 22.009], [4.165, 7.33, 24.108], [6.235, 8.833, 24.093], [6.257, 10.327, 22.01], [8.311, 0.112, 26.204], [0.007, 1.504, 28.479], [2.08, 2.984, 28.405], [2.143, 4.338, 26.246], [8.319, 0.082, 30.627], [8.319, 1.541, 32.613], [2.018, 2.927, 32.677], [2.077, 4.383, 30.557], [8.291, 5.875, 26.263], [8.25, 7.319, 28.49], [2.106, 8.829, 28.485], [2.069, 10.237, 26.234], [8.322, 5.851, 30.569], [8.316, 7.368, 32.617], [2.085, 8.811, 32.683], [2.069, 10.365, 30.662], [4.183, 0.066, 26.258], [4.152, 1.499, 28.492], [6.241, 2.953, 28.44], [6.152, 4.299, 26.266], [4.167, 0.018, 30.569], [4.163, 1.536, 32.614], [6.302, 2.926, 32.681], [6.247, 4.376, 30.572], [4.162, 5.908, 26.234], [4.255, 7.261, 28.42], [6.241, 8.88, 28.457], [6.262, 10.185, 26.261], [4.162, 5.855, 30.569], [4.165, 7.33, 32.668], [6.235, 8.833, 32.653], [6.257, 10.327, 30.57]]}, "superlattice_after_relaxing": {"cell_A": [[8.323, 0.0, 0.0], [0.0, 11.77, 0.0], [0.0, 0.0, 33.766]], "symbols": ["In", "P", "In", "P", "In", "P", "In", "P", "In", "P", "In", "P", "In", "P", "In", "P", "In", "P", "In", "P", "In", "P", "In", "P", "In", "P", "In", "P", "In", "P", "In", "P", "In", "P", "In", "P", "In", "P", "In", "P", "In", "P", "In", "P", "In", "P", "In", "P", "In", "P", "In", "P", "In", "P", "In", "P", "In", "P", "In", "P", "In", "P", "In", "P", "Hg", "Se", "Mg", "Se", "Mg", "S", "Mg", "Se", "Hg", "Se", "Hg", "Se", "Mg", "Se", "Mg", "Se", "Hg", "Se", "Mg", "Se", "Mg", "Se", "Mg", "Se", "Mg", "Se", "Mg", "Se", "Mg", "Se", "Mg", "Se", "Hg", "Se", "Mg", "Se", "Mg", "S", "Mg", "Se", "Hg", "Se", "Hg", "Se", "Mg", "Se", "Mg", "Se", "Hg", "Se", "Mg", "Se", "Mg", "Se", "Mg", "Se", "Mg", "Se", "Mg", "Se", "Mg", "Se", "Mg", "Se"], "positions_A": [[0.001, -0.025, 1.079], [0.0, 1.534, 3.083], [2.082, 3.009, 3.068], [2.071, 4.39, 0.941], [-0.0, 0.051, 5.161], [-0.0, 1.531, 7.242], [2.08, 3.005, 7.247], [2.082, 4.471, 5.164], [-0.001, 0.068, 9.328], [-0.002, 1.529, 11.421], [2.078, 3.008, 11.419], [2.079, 4.475, 9.335], [-0.001, 0.055, 13.506], [-0.003, 1.568, 15.552], [2.083, 2.991, 15.528], [2.085, 4.504, 13.492], [0.002, 5.826, 1.13], [0.001, 7.419, 3.099], [2.081, 8.896, 3.067], [2.077, 10.309, 0.961], [0.0, 5.943, 5.176], [-0.0, 7.418, 7.253], [2.081, 8.888, 7.254], [2.083, 10.348, 5.169], [-0.001, 5.949, 9.33], [-0.001, 7.431, 11.402], [2.081, 8.901, 11.418], [2.08, 10.366, 9.335], [0.0, 5.959, 13.478], [-0.001, 7.452, 15.527], [2.13, 8.824, 15.549], [2.084, 10.361, 13.517], [4.163, -0.049, 1.123], [4.162, 1.533, 3.104], [6.242, 3.009, 3.075], [6.254, 4.393, 0.952], [4.162, 0.054, 5.176], [4.161, 1.533, 7.25], [6.242, 3.005, 7.248], [6.241, 4.472, 5.168], [4.161, 0.065, 9.327], [4.16, 1.538, 11.407], [6.242, 3.008, 11.417], [6.242, 4.475, 9.335], [4.157, 0.062, 13.479], [4.16, 1.555, 15.531], [6.235, 2.99, 15.51], [6.234, 4.51, 13.484], [4.162, 5.805, 1.099], [4.162, 7.411, 3.073], [6.244, 8.894, 3.054], [6.248, 10.307, 0.943], [4.162, 5.95, 5.167], [4.161, 7.415, 7.256], [6.242, 8.888, 7.25], [6.241, 10.346, 5.16], [4.161, 5.948, 9.342], [4.16, 7.428, 11.423], [6.24, 8.901, 11.422], [6.242, 10.364, 9.335], [4.158, 5.993, 13.531], [4.159, 7.33, 15.685], [6.19, 8.823, 15.551], [6.234, 10.363, 13.524], [8.304, 0.182, 17.579], [-0.002, 1.414, 19.989], [2.072, 2.876, 19.923], [2.101, 4.346, 17.799], [8.306, 0.001, 22.119], [8.319, 1.472, 24.094], [2.017, 2.849, 24.141], [2.081, 4.321, 22.042], [8.299, 6.065, 17.537], [8.243, 7.23, 19.964], [2.084, 8.753, 19.978], [2.081, 10.248, 17.765], [8.322, 5.773, 22.043], [8.317, 7.311, 24.083], [2.097, 8.735, 24.153], [2.07, 10.305, 22.149], [4.18, 0.184, 17.563], [4.161, 1.427, 19.955], [6.249, 2.877, 19.922], [6.2, 4.328, 17.787], [4.176, -0.059, 22.021], [4.165, 1.468, 24.069], [6.306, 2.848, 24.143], [6.248, 4.308, 22.047], [4.155, 5.884, 17.753], [4.249, 7.201, 19.945], [6.243, 8.792, 19.946], [6.242, 10.2, 17.804], [4.169, 5.782, 22.073], [4.167, 7.254, 24.169], [6.225, 8.763, 24.133], [6.254, 10.247, 22.053], [8.314, 0.053, 26.248], [-0.0, 1.456, 28.521], [2.08, 2.914, 28.44], [2.141, 4.258, 26.278], [8.307, 0.018, 30.644], [8.322, 1.428, 32.686], [2.01, 2.874, 32.7], [2.078, 4.32, 30.581], [8.302, 5.821, 26.289], [8.25, 7.255, 28.534], [2.103, 8.776, 28.496], [2.077, 10.182, 26.253], [8.323, 5.786, 30.606], [8.322, 7.321, 32.67], [2.084, 8.814, 32.72], [2.07, 10.323, 30.666], [4.185, 0.024, 26.286], [4.162, 1.454, 28.532], [6.243, 2.914, 28.45], [6.159, 4.239, 26.28], [4.18, -0.043, 30.589], [4.167, 1.456, 32.681], [6.317, 2.875, 32.719], [6.255, 4.306, 30.597], [4.158, 5.822, 26.284], [4.25, 7.194, 28.452], [6.235, 8.803, 28.459], [6.26, 10.13, 26.288], [4.171, 5.779, 30.583], [4.167, 7.318, 32.644], [6.243, 8.83, 32.684], [6.258, 10.262, 30.56]]}, "run_times": ["r²SCAN+rVV10 relaxation of a strained layer in VASP, 2 runs (4 to 32 atoms): 53 to 2,567 s each on 16 vCPUs (AMD EPYC, Intel Xeon).", "r²SCAN and HSE06 levels of a strained layer in VASP, 2 runs (4 to 32 atoms): 90 to 1,454 s each on 16 vCPUs (AMD EPYC, Intel Xeon).", "r²SCAN levels of a strained layer, without and with spin–orbit coupling, in VASP, 2 runs (4 to 32 atoms): 52 to 857 s each on 16 vCPUs (Intel Xeon).", "r²SCAN relaxation of the superlattice in VASP (128 atoms): 2,218 s on 60 vCPUs (Intel Xeon)."]}